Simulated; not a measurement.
{"subject": "A step of wet etching: the Si–O bond of SiF₂–O in the ring SiF₂O(SiH₂O)₃, attacked in water by water, with 3 further water molecules", "context": "The cluster is a free molecule that stands for one site of SiO₂, with no lattice to hold it. The etchant is met in rinses and every aqueous bath. Clusters and etchants are crossed systematically, so this needn't be a workable etch, and one step's rate isn't a film's etch rate.", "cluster_smiles": "F[Si:1]1(F)O[SiH2]O[SiH2]O[SiH2][O:2]1", "etchant_smiles": "[OH2:3]", "numbered_atoms": "1 is the centre, 2 leaves it, and 3 or an atom like it attacks. Protons on N, O, S and halogens are free to move, so the names are of the starting forms.", "total_charge": 0, "method": {"search": "A learned potential (OrbMol-v2), with a correction for the solvent that we fitted to DFT, searched at random for the complexes, intermediates and saddles, with protons passing directly or by way of the other molecules. It kept only paths on which the named etchant breaks the named bond, though a water may bind the centre too, and which leave the cluster's other bonds whole. So an attack by another of the molecules, on another bond or on a capping group may be faster. Most of that search ran on a quicker network that we taught to copy the potential, which then refined the lowest. All structures are closed shells, so no path by way of radicals, or of the solid's own electrons and holes, was searched.", "structures_and_vibrations": "B3LYP-D4 in PySCF, in a C-PCM continuum of water with SMD's radii (but at least 2 Å for metals), then converged the lowest candidates, followed each saddle downhill to both its ends by relaxations in short steps, and gave the vibrations, by differences of its forces. Its basis is def2-SVP on H to F, and def2-TZVP on heavier atoms without the main groups' f functions, with diffuse functions on N, chalcogens and halogens. Every structure, vibration and energy here is from DFT or beyond. ", "energies": "Final energies are single points by PySCF, in the def2-TZVPD basis with density fitting, in SMD's continuum of water at 25 °C, with SMD18's radii for Br and I and at least 2 Å for each metal. Elements past Kr have def2's scalar-relativistic core potentials, and there is no other relativity, no spin–orbit coupling and no counterpoise correction. The second continuum is C-PCM, with 1.2 times the van der Waals radii (1.32 Å for H, and at least 2.4 Å for metals) and no surface tensions. The values in a vacuum are on the same structures. There most ions with two or more negative charges don't bind their last electrons, which only the basis holds in. CCSD(T) is a composite estimate of its basis limit in a vacuum, with ωB97M-V's solvation energy added: Hartree–Fock in quadruple zeta, MP2's correlation extrapolated from triple and quadruple zeta (both by PySCF), and Psi4's DLPNO-CCSD(T) less its local MP2 in triple zeta, with its normal cut-offs, but for a tight one on pairs and looser ones on triples. The bases are jun-cc-pV(n+d)Z for H, B to F and Al to Cl, cc-pwCVnZ for the d block, and aug-cc-pwCVnZ less its highest diffuse shell for the heavier p block, with core potentials from Cu on. The d block's outer cores and the heavier p block's d shells are correlated, and other cores are frozen. On 14 small reactions of ours, the local approximation was 0.014 eV (0.6% of their mean size) from canonical CCSD(T) on average, and at most 0.04 eV (3%), and bound every complex a little too weakly.", "charges_and_bond_orders": "Charges, Wiberg's bond orders (both in intrinsic atomic orbitals) and frontier levels are ωB97M-V's in SMD. Atoms are numbered by their lines in that point's own structure, and angles are in degrees.", "free_energies": "A free energy adds to each method's energy the zero-point and thermal terms of a rigid rotor and harmonic oscillator, with Grimme's free-rotor entropy for soft modes, at 1 mol/L. Each state is the lowest arrangement that was found for it, with no symmetry number or entropy of conformers, so values are for one bond. Changes of conformer and of hydrogen bonds, the moves of protons away from an intermediate's centre or within the reactants' and products' complexes, and a metal's uptake of water are all taken to be fast.", "barriers_and_rates": "The barrier is the largest rise in free energy along the path, from the separate reactants, their complex, or any intermediate that is reached before that rise's top. B3LYP-D4, with estimated thermal terms, judges which minima off the path are so reached. But where such a minimum seemed deep enough to raise the barrier, and its way in lay within about 30 kJ/mol of that top, ωB97M-V at 25 °C settles it for all methods. Every method's barrier is along the path that is lowest by ωB97M-V, which needn't be its own lowest. Rates are Eyring's, with no tunnelling or recrossing. The continuum is that of pure water at 25 °C at every temperature, which is a rough stand-in for a hot or concentrated bath, and its own entropy is counted in the energy. Bringing molecules together costs a gas's entropy here, so a barrier from the separate reactants probably grows too fast with temperature, by roughly 15 kJ/mol in 100 K, and these rates give no reliable activation energy."}, "known_errors": "These calculations missed their check against measurements, in every method. On 31 measured rates of molecules in water, ωB97M-V's barriers are 13 kJ/mol (17%) off on average, which is over a hundredfold in rate. It orders 49 of 53 clearly different pairs of molecules' rates rightly, but its differences are about as far off as the measured ones are large. Against 19 etch rates of Si, Ge and their compounds, each taken as one site's barrier, it's 27 kJ/mol (30%) off, and orders only 16 of 21 clear pairs rightly, so it doesn't predict selectivities. Its 22 activation energies are 30 kJ/mol (51%) too low on average. No molecule tested an oxidation, fluoride's attack on Si, or any bond of Si or Ge but Si–O, and nothing tested HfO₂, ZrO₂, a low-k film or any III–V compound but AlN. For Si–O bonds, ωB97M-V's barriers are 13 kJ/mol (19%) too high on average for four methylsiloxanes with H₃O⁺ and OH⁻, but 30 (30%) too low against six etch rates of silica. In our own tests, three new searches in place of the one, with an earlier and less thorough way of following them up, moved 102 barriers by 4 kJ/mol (6%) on average, 13 of them by over 10, and by at most 26. Converging and vibrating the structures again in a triple-zeta basis on every atom moved 21 smaller cases' barriers by 1.2 kJ/mol (1.4%) on average, and by at most 4. The forces leave out the grid's response. Adding it, on a finer grid, moved 34 structures' free energies by 0.3 kJ/mol on average (0.4% of a typical barrier), and by at most 3.", "separate_reactants": {"about": "The zero of every level is the cluster alone at 1 mol/L, and the etchant together with its waters at 13.8 mol/L, which is pure water's 55.3 shared among such clusters, each in the continuum.", "cluster": {"centre": "Si2", "centre's_charge": 2.09, "centre's_neighbours": [{"atoms": "Si2–O10", "group": "O(Si), which leaves", "length_ang": 1.593, "bond_order": 0.77, "charge": -1.02, "hydrogen_bonds_accepted": 0}, {"atoms": "Si2–F1", "group": "F", "length_ang": 1.594, "bond_order": 0.65, "charge": -0.57, "hydrogen_bonds_accepted": 0, "angle_from_the_leaving_atom": 110}, {"atoms": "Si2–F3", "group": "F", "length_ang": 1.594, "bond_order": 0.65, "charge": -0.57, "hydrogen_bonds_accepted": 0, "angle_from_the_leaving_atom": 109}, {"atoms": "Si2–O4", "group": "O(Si)", "length_ang": 1.593, "bond_order": 0.77, "charge": -1.02, "hydrogen_bonds_accepted": 0, "angle_from_the_leaving_atom": 115}], "highest_filled_eV": -10.868, "lowest_empty_eV": 0.735, "imaginary_modes_counted_as_real_per_cm": ["10i"]}, "etchant_with_its_waters": {"molecules": "4 H₂O", "highest_filled_eV": -11.552}}, "mechanism": "associative: the centre takes a new group, and the bond breaks afterwards", "lowest_path_found": [{"point": "the reactants' complex", "molecules": "Si₄H₆O₄F₂ + 4 H₂O", "free_energy_at_25_C_kJ_per_mol": {"ωB97M-V": 17.3, "PBE0-D3(BJ)": 21.0, "r²SCAN-D4": 15.4, "LC-ωPBE-D3(BJ)": 19.3, "ωB97M-V in C-PCM": 21.8}, "energy_without_thermal_terms_by_ωB97M-V_kJ_per_mol": -34.3, "centre": "Si2", "centre's_charge": 2.07, "centre's_neighbours": [{"atoms": "Si2–O10", "group": "O(Si), which leaves", "length_ang": 1.594, "bond_order": 0.77, "charge": -1.01, "hydrogen_bonds_accepted": 0}, {"atoms": "Si2–F1", "group": "F", "length_ang": 1.594, "bond_order": 0.65, "charge": -0.57, "hydrogen_bonds_accepted": 0, "angle_from_the_leaving_atom": 111}, {"atoms": "Si2–F3", "group": "F", "length_ang": 1.598, "bond_order": 0.64, "charge": -0.58, "hydrogen_bonds_accepted": 0, "angle_from_the_leaving_atom": 108}, {"atoms": "Si2–O4", "group": "O(Si)", "length_ang": 1.593, "bond_order": 0.77, "charge": -1.01, "hydrogen_bonds_accepted": 0, "angle_from_the_leaving_atom": 116}]}, {"point": "saddle 1", "what": "Between the two ends of its descents, Si2–O11 forms.", "unstable_mode_per_cm": "174i", "that_mode_mostly_changes": ["Si2–O11"], "free_energy_at_25_C_kJ_per_mol": {"ωB97M-V": 30.1, "PBE0-D3(BJ)": 37.3, "r²SCAN-D4": 31.4, "LC-ωPBE-D3(BJ)": 34.1, "ωB97M-V in C-PCM": 32.8}, "energy_without_thermal_terms_by_ωB97M-V_kJ_per_mol": -23.8, "centre": "Si2", "centre's_charge": 2.02, "centre's_neighbours": [{"atoms": "Si2–O10", "group": "O(Si), which leaves", "length_ang": 1.617, "bond_order": 0.73, "charge": -1.01, "hydrogen_bonds_accepted": 0}, {"atoms": "Si2–F1", "group": "F", "length_ang": 1.608, "bond_order": 0.63, "charge": -0.58, "hydrogen_bonds_accepted": 0, "angle_from_the_leaving_atom": 117}, {"atoms": "Si2–F3", "group": "F", "length_ang": 1.636, "bond_order": 0.58, "charge": -0.61, "hydrogen_bonds_accepted": 0, "angle_from_the_leaving_atom": 99}, {"atoms": "Si2–O4", "group": "O(Si)", "length_ang": 1.615, "bond_order": 0.73, "charge": -1.01, "hydrogen_bonds_accepted": 0, "angle_from_the_leaving_atom": 120}, {"atoms": "Si2–O11", "group": "OH₂", "length_ang": 2.274, "bond_order": 0.22, "charge": -0.74, "hydrogen_bonds_accepted": 0, "angle_from_the_leaving_atom": 83}]}, {"point": "intermediate 1", "what": "an adduct", "molecules": "Si₄H₈O₅F₂ + 3 H₂O", "free_energy_at_25_C_kJ_per_mol": {"ωB97M-V": 16.4, "PBE0-D3(BJ)": 21.3, "r²SCAN-D4": 14.3, "LC-ωPBE-D3(BJ)": 15.6, "ωB97M-V in C-PCM": 22.4}, "energy_without_thermal_terms_by_ωB97M-V_kJ_per_mol": -37.9, "centre": "Si2", "centre's_charge": 1.97, "centre's_neighbours": [{"atoms": "Si2–O10", "group": "O(Si), which leaves", "length_ang": 1.648, "bond_order": 0.69, "charge": -1.02, "hydrogen_bonds_accepted": 0}, {"atoms": "Si2–F1", "group": "F", "length_ang": 1.703, "bond_order": 0.51, "charge": -0.62, "hydrogen_bonds_accepted": 0, "angle_from_the_leaving_atom": 93}, {"atoms": "Si2–F3", "group": "F", "length_ang": 1.627, "bond_order": 0.61, "charge": -0.59, "hydrogen_bonds_accepted": 0, "angle_from_the_leaving_atom": 123}, {"atoms": "Si2–O4", "group": "O(Si)", "length_ang": 1.653, "bond_order": 0.68, "charge": -1.02, "hydrogen_bonds_accepted": 0, "angle_from_the_leaving_atom": 120}, {"atoms": "Si2–O13", "group": "OH₂", "length_ang": 1.845, "bond_order": 0.44, "charge": -0.72, "hydrogen_bonds_accepted": 0, "angle_from_the_leaving_atom": 88}], "imaginary_modes_counted_as_real_per_cm": ["9i"]}, {"point": "saddle 2", "what": "Between the two ends of its descents, H21 moves from O11 to O14.", "unstable_mode_per_cm": "392i", "that_mode_mostly_changes": ["O11–H21", "O14–H21"], "free_energy_at_25_C_kJ_per_mol": {"ωB97M-V": 17.9, "PBE0-D3(BJ)": 20.3, "r²SCAN-D4": 8.5, "LC-ωPBE-D3(BJ)": 16.1, "ωB97M-V in C-PCM": 31.8}, "energy_without_thermal_terms_by_ωB97M-V_kJ_per_mol": -32.1, "centre": "Si2", "centre's_charge": 1.96, "centre's_neighbours": [{"atoms": "Si2–O10", "group": "O(Si), which leaves", "length_ang": 1.66, "bond_order": 0.68, "charge": -1.02, "hydrogen_bonds_accepted": 0}, {"atoms": "Si2–F1", "group": "F", "length_ang": 1.765, "bond_order": 0.43, "charge": -0.61, "hydrogen_bonds_accepted": 1, "angle_from_the_leaving_atom": 90}, {"atoms": "Si2–F3", "group": "F", "length_ang": 1.683, "bond_order": 0.52, "charge": -0.64, "hydrogen_bonds_accepted": 0, "angle_from_the_leaving_atom": 92}, {"atoms": "Si2–O4", "group": "O(Si)", "length_ang": 1.66, "bond_order": 0.68, "charge": -1.02, "hydrogen_bonds_accepted": 0, "angle_from_the_leaving_atom": 118}, {"atoms": "Si2–O11", "group": "OH", "length_ang": 1.695, "bond_order": 0.63, "charge": -0.79, "hydrogen_bonds_accepted": 1, "angle_from_the_leaving_atom": 121}], "other_changing_bonds": [{"atoms": "O11–H21", "length_ang": 1.238, "bond_order": 0.38}, {"atoms": "O14–H21", "length_ang": 1.176, "bond_order": 0.45}]}, {"point": "intermediate 2", "what": "an adduct", "molecules": "Si₄H₇O₅F₂⁻ + H₃O⁺ + 2 H₂O", "free_energy_at_25_C_kJ_per_mol": {"ωB97M-V": 15.6, "PBE0-D3(BJ)": 18.6, "r²SCAN-D4": 9.9, "LC-ωPBE-D3(BJ)": 15.2, "ωB97M-V in C-PCM": 32.1}, "energy_without_thermal_terms_by_ωB97M-V_kJ_per_mol": -44.5, "centre": "Si2", "centre's_charge": 1.95, "centre's_neighbours": [{"atoms": "Si2–O10", "group": "O(Si), which leaves", "length_ang": 1.662, "bond_order": 0.68, "charge": -1.02, "hydrogen_bonds_accepted": 0}, {"atoms": "Si2–F1", "group": "F", "length_ang": 1.69, "bond_order": 0.52, "charge": -0.65, "hydrogen_bonds_accepted": 0, "angle_from_the_leaving_atom": 92}, {"atoms": "Si2–F3", "group": "F", "length_ang": 1.77, "bond_order": 0.42, "charge": -0.61, "hydrogen_bonds_accepted": 1, "angle_from_the_leaving_atom": 89}, {"atoms": "Si2–O4", "group": "O(Si)", "length_ang": 1.662, "bond_order": 0.68, "charge": -1.02, "hydrogen_bonds_accepted": 0, "angle_from_the_leaving_atom": 118}, {"atoms": "Si2–O13", "group": "OH", "length_ang": 1.687, "bond_order": 0.66, "charge": -0.84, "hydrogen_bonds_accepted": 1, "angle_from_the_leaving_atom": 122}], "imaginary_modes_counted_as_real_per_cm": ["11i"]}, {"point": "saddle 3", "what": "Between the two ends of its descents, Si2–O10 breaks and H25 moves from O13 to O10.", "unstable_mode_per_cm": "359i", "that_mode_mostly_changes": ["O13–H25", "O10–H25"], "free_energy_at_25_C_kJ_per_mol": {"ωB97M-V": 45.4, "PBE0-D3(BJ)": 47.3, "r²SCAN-D4": 38.4, "LC-ωPBE-D3(BJ)": 43.6, "ωB97M-V in C-PCM": 55.7}, "energy_without_thermal_terms_by_ωB97M-V_kJ_per_mol": -6.4, "centre": "Si2", "centre's_charge": 1.96, "centre's_neighbours": [{"atoms": "Si2–O10", "group": "OH(Si), which leaves", "length_ang": 1.939, "bond_order": 0.38, "charge": -0.9, "hydrogen_bonds_accepted": 0}, {"atoms": "Si2–F1", "group": "F", "length_ang": 1.639, "bond_order": 0.58, "charge": -0.58, "hydrogen_bonds_accepted": 0, "angle_from_the_leaving_atom": 84}, {"atoms": "Si2–F3", "group": "F", "length_ang": 1.67, "bond_order": 0.54, "charge": -0.63, "hydrogen_bonds_accepted": 0, "angle_from_the_leaving_atom": 175}, {"atoms": "Si2–O4", "group": "O(Si)", "length_ang": 1.655, "bond_order": 0.67, "charge": -1.02, "hydrogen_bonds_accepted": 1, "angle_from_the_leaving_atom": 88}, {"atoms": "Si2–O14", "group": "OH", "length_ang": 1.636, "bond_order": 0.78, "charge": -0.91, "hydrogen_bonds_accepted": 0, "angle_from_the_leaving_atom": 90}], "other_changing_bonds": [{"atoms": "O10–H25", "length_ang": 1.154, "bond_order": 0.47}, {"atoms": "O13–H25", "length_ang": 1.271, "bond_order": 0.36}], "other_imaginary_modes_counted_as_real_per_cm": ["45i"]}, {"point": "the products' complex", "molecules": "Si₄H₈O₅F₂ + 3 H₂O", "free_energy_at_25_C_kJ_per_mol": {"ωB97M-V": 23.9, "PBE0-D3(BJ)": 20.1, "r²SCAN-D4": 17.1, "LC-ωPBE-D3(BJ)": 23.1, "ωB97M-V in C-PCM": 28.9}, "energy_without_thermal_terms_by_ωB97M-V_kJ_per_mol": -28.4, "centre": "Si2", "centre's_charge": 2.06, "centre's_neighbours": [{"atoms": "Si2–O10", "group": "OH(Si), which leaves", "length_ang": 3.75, "bond_order": 0, "charge": -0.9, "hydrogen_bonds_accepted": 1}, {"atoms": "Si2–F1", "group": "F", "length_ang": 1.598, "bond_order": 0.64, "charge": -0.58, "hydrogen_bonds_accepted": 0}, {"atoms": "Si2–F3", "group": "F", "length_ang": 1.603, "bond_order": 0.63, "charge": -0.57, "hydrogen_bonds_accepted": 0}, {"atoms": "Si2–O4", "group": "O(Si)", "length_ang": 1.6, "bond_order": 0.75, "charge": -1.02, "hydrogen_bonds_accepted": 0}, {"atoms": "Si2–O13", "group": "OH", "length_ang": 1.595, "bond_order": 0.84, "charge": -0.93, "hydrogen_bonds_accepted": 0}]}], "barrier": {"at_25_C_kJ_per_mol": {"ωB97M-V": 45.4, "PBE0-D3(BJ)": 47.3, "r²SCAN-D4": 38.4, "LC-ωPBE-D3(BJ)": 43.6, "ωB97M-V in C-PCM": 55.7}, "range_over_the_methods_kJ_per_mol": 17.3, "that_range_as_percent_of_ωB97M-V's_barrier": 38, "by_ωB97M-V_it_runs": "from the separate reactants to saddle 3", "its_parts_by_ωB97M-V_kJ_per_mol": {"energy_in_a_vacuum": 52.2, "the_continuum": -58.6, "zero_point_energy": 0.8, "thermal_enthalpy": -2.2, "minus_T_times_entropy": 53.1}, "the_same_rise_by_the_structures'_B3LYP-D4_kJ_per_mol": 48.7}, "rates": [{"celsius": 25, "barrier_by_ωB97M-V_kJ_per_mol": 45.4, "log10_of_the_rate_per_second_in_pure_water": {"ωB97M-V": 4.8, "PBE0-D3(BJ)": 4.5, "r²SCAN-D4": 6.1, "LC-ωPBE-D3(BJ)": 5.1, "ωB97M-V in C-PCM": 3.0}}, {"celsius": 80, "barrier_by_ωB97M-V_kJ_per_mol": 55.3, "log10_of_the_rate_per_second_in_pure_water": {"ωB97M-V": 4.7, "PBE0-D3(BJ)": 4.4, "r²SCAN-D4": 5.7, "LC-ωPBE-D3(BJ)": 4.9, "ωB97M-V in C-PCM": 3.2}}, {"celsius": 160, "barrier_by_ωB97M-V_kJ_per_mol": 69.7, "log10_of_the_rate_per_second_in_pure_water": {"ωB97M-V": 4.5, "PBE0-D3(BJ)": 4.3, "r²SCAN-D4": 5.4, "LC-ωPBE-D3(BJ)": 4.8, "ωB97M-V in C-PCM": 3.3}}], "another_path": {"mechanism": "associative: the centre takes a new group, and the bond breaks afterwards", "points": ["the reactants' complex", "saddle 1", "intermediate 1", "saddle 2", "intermediate 2", {"point": "saddle 4", "what": "Between the two ends of its descents, H28 moves from O14 to O10.", "unstable_mode_per_cm": "365i", "that_mode_mostly_changes": ["O14–H28", "O10–H28"], "free_energy_at_25_C_kJ_per_mol": {"ωB97M-V": 45.4, "PBE0-D3(BJ)": 42.9, "r²SCAN-D4": 36.2, "LC-ωPBE-D3(BJ)": 40.9, "ωB97M-V in C-PCM": 51.2}, "energy_without_thermal_terms_by_ωB97M-V_kJ_per_mol": -9.0, "note": "By ωB97M-V, with the thermal terms, it lies under a neighbouring minimum, and so is no barrier from that side.", "centre": "Si2", "centre's_charge": 1.98, "centre's_neighbours": [{"atoms": "Si2–O10", "group": "OH(Si), which leaves", "length_ang": 1.859, "bond_order": 0.42, "charge": -0.89, "hydrogen_bonds_accepted": 0}, {"atoms": "Si2–F1", "group": "F", "length_ang": 1.629, "bond_order": 0.6, "charge": -0.59, "hydrogen_bonds_accepted": 0, "angle_from_the_leaving_atom": 87}, {"atoms": "Si2–F3", "group": "F", "length_ang": 1.687, "bond_order": 0.54, "charge": -0.63, "hydrogen_bonds_accepted": 0, "angle_from_the_leaving_atom": 178}, {"atoms": "Si2–O4", "group": "O(Si)", "length_ang": 1.646, "bond_order": 0.67, "charge": -1.02, "hydrogen_bonds_accepted": 0, "angle_from_the_leaving_atom": 88}, {"atoms": "Si2–O12", "group": "OH", "length_ang": 1.664, "bond_order": 0.7, "charge": -0.88, "hydrogen_bonds_accepted": 1, "angle_from_the_leaving_atom": 87}], "other_changing_bonds": [{"atoms": "O10–H28", "length_ang": 1.157, "bond_order": 0.46}, {"atoms": "O14–H28", "length_ang": 1.266, "bond_order": 0.37}]}, {"point": "intermediate 3", "what": "an adduct", "molecules": "Si₄H₈O₅F₂ + 3 H₂O", "free_energy_at_25_C_kJ_per_mol": {"ωB97M-V": 46.6, "PBE0-D3(BJ)": 47.2, "r²SCAN-D4": 41.1, "LC-ωPBE-D3(BJ)": 43.8, "ωB97M-V in C-PCM": 52.1}, "energy_without_thermal_terms_by_ωB97M-V_kJ_per_mol": -10.4, "centre": "Si2", "centre's_charge": 1.98, "centre's_neighbours": [{"atoms": "Si2–O10", "group": "OH(Si), which leaves", "length_ang": 1.922, "bond_order": 0.37, "charge": -0.87, "hydrogen_bonds_accepted": 0}, {"atoms": "Si2–F1", "group": "F", "length_ang": 1.632, "bond_order": 0.59, "charge": -0.58, "hydrogen_bonds_accepted": 0, "angle_from_the_leaving_atom": 85}, {"atoms": "Si2–F3", "group": "F", "length_ang": 1.671, "bond_order": 0.55, "charge": -0.63, "hydrogen_bonds_accepted": 0, "angle_from_the_leaving_atom": 175}, {"atoms": "Si2–O4", "group": "O(Si)", "length_ang": 1.637, "bond_order": 0.7, "charge": -1.02, "hydrogen_bonds_accepted": 0, "angle_from_the_leaving_atom": 90}, {"atoms": "Si2–O14", "group": "OH", "length_ang": 1.657, "bond_order": 0.72, "charge": -0.87, "hydrogen_bonds_accepted": 1, "angle_from_the_leaving_atom": 85}]}, {"point": "saddle 5", "what": "Between the two ends of its descents, Si2–O10 breaks.", "unstable_mode_per_cm": "106i", "that_mode_mostly_changes": ["Si2–O10"], "free_energy_at_25_C_kJ_per_mol": {"ωB97M-V": 42.8, "PBE0-D3(BJ)": 47.5, "r²SCAN-D4": 42.0, "LC-ωPBE-D3(BJ)": 44.3, "ωB97M-V in C-PCM": 48.7}, "energy_without_thermal_terms_by_ωB97M-V_kJ_per_mol": -9.3, "note": "By ωB97M-V, with the thermal terms, it lies under a neighbouring minimum, and so is no barrier from that side.", "centre": "Si2", "centre's_charge": 1.99, "centre's_neighbours": [{"atoms": "Si2–O10", "group": "OH(Si), which leaves", "length_ang": 2.166, "bond_order": 0.25, "charge": -0.86, "hydrogen_bonds_accepted": 0}, {"atoms": "Si2–F1", "group": "F", "length_ang": 1.614, "bond_order": 0.62, "charge": -0.58, "hydrogen_bonds_accepted": 0, "angle_from_the_leaving_atom": 81}, {"atoms": "Si2–F3", "group": "F", "length_ang": 1.648, "bond_order": 0.57, "charge": -0.62, "hydrogen_bonds_accepted": 0, "angle_from_the_leaving_atom": 176}, {"atoms": "Si2–O4", "group": "O(Si)", "length_ang": 1.631, "bond_order": 0.69, "charge": -1.02, "hydrogen_bonds_accepted": 0, "angle_from_the_leaving_atom": 83}, {"atoms": "Si2–O14", "group": "OH", "length_ang": 1.617, "bond_order": 0.81, "charge": -0.93, "hydrogen_bonds_accepted": 0, "angle_from_the_leaving_atom": 86}]}, "the products' complex"], "barrier_at_25_C_kJ_per_mol": {"ωB97M-V": 46.6, "PBE0-D3(BJ)": 47.5, "r²SCAN-D4": 42.0, "LC-ωPBE-D3(BJ)": 44.3, "ωB97M-V in C-PCM": 52.1}}, "net_reaction": {"about": "That bond's reaction with the neutral reagent, between separate molecules in the continuum with no explicit water, each at 1 mol/L but for water, which is pure. Against eight measured equilibria, ωB97M-V's net reactions are 28 kJ/mol (109%) too favourable for the four in which HF replaces a borate's OH, and 6 (47%) off on average for the rest.", "smiles": "F[Si]1(F)O[SiH2]O[SiH2]O[SiH2]O1 + O >> O[SiH2]O[SiH2]O[SiH2]O[Si](O)(F)F", "free_energy_at_25_C_kJ_per_mol": {"ωB97M-V": 27.1, "PBE0-D3(BJ)": 24.5, "r²SCAN-D4": 23.1, "LC-ωPBE-D3(BJ)": 27.9, "CCSD(T)": 31.7, "ωB97M-V in C-PCM": 27.1}, "energy_without_thermal_terms_by_ωB97M-V_kJ_per_mol": -6.6}, "other_saddles_or_held_points": {"about": "These are the structures' own B3LYP-D4 energies, with no thermal terms, above the reactants' complex. None is on the paths above.", "list": [{"between": ["intermediate 2", "an adduct"], "is_a_saddle": true, "energy_kJ_per_mol": 28.9, "changing_bonds_ang": ["O–H 1.16", "O–H 1.26"]}]}, "starts_in_the_search": 9830, "series": ["SiF₂ in a ring of O and SiH₂, in which what changes is the ring's size", "SiF₂–O in the ring SiF₂O(SiH₂O)₃ with each etchant"], "structures_ang": {"the separate cluster": ["F 0.216 1.779 -2.897", "Si 0.269 1.749 -1.304", "F 0.567 3.257 -0.882", "O -1.157 1.310 -0.744", "Si -2.205 0.443 0.187", "O -1.357 -0.577 1.136", "Si -0.278 -1.796 1.329", "O 1.046 -1.501 0.409", "Si 2.200 -0.486 -0.142", "O 1.479 0.828 -0.828", "H -3.086 -0.313 -0.723", "H -2.938 1.386 1.047", "H 0.104 -1.834 2.753", "H -0.870 -3.065 0.868", "H 3.033 -0.002 0.974", "H 2.976 -1.178 -1.184"], "the reactants' complex": ["F -2.272 0.180 -0.607", "Si -1.199 0.077 -1.781", "F -2.083 0.120 -3.111", "O -0.463 -1.335 -1.726", "Si 0.781 -2.359 -1.383", "O 2.200 -1.560 -1.463", "Si 3.142 -0.285 -1.055", "O 2.408 1.115 -1.473", "Si 1.153 2.155 -1.453", "O -0.249 1.356 -1.789", "O -3.039 0.198 2.625", "O -1.237 -1.786 2.024", "O -1.166 2.055 1.859", "O 0.481 0.037 0.943", "H 0.577 -2.925 -0.039", "H 0.783 -3.397 -2.429", "H 4.389 -0.388 -1.835", "H 3.403 -0.298 0.399", "H 1.352 3.134 -2.536", "H 1.035 2.802 -0.136", "H -3.223 0.307 3.570", "H -2.429 0.943 2.390", "H -1.958 -1.152 2.265", "H -1.619 -2.361 1.344", "H -0.527 1.406 1.475", "H -1.453 2.600 1.111", "H 1.287 0.047 1.479", "H -0.075 -0.684 1.335"], "saddle 1": ["F 0.588 1.901 1.450", "Si 1.291 0.455 1.463", "F 2.378 0.810 2.632", "O 0.492 -0.736 2.206", "Si -0.363 -2.132 2.089", "O 0.139 -3.002 0.800", "Si 0.556 -3.098 -0.779", "O 1.878 -2.177 -1.071", "Si 2.570 -0.698 -1.141", "O 2.317 0.124 0.258", "O -0.266 0.106 -0.157", "O -2.274 3.226 -0.382", "O -2.730 0.767 0.738", "O -0.153 2.231 -1.908", "H -0.093 -2.918 3.307", "H -1.796 -1.813 1.947", "H 0.929 -4.499 -1.051", "H -0.568 -2.657 -1.629", "H 2.004 0.066 -2.269", "H 4.026 -0.883 -1.279", "H -1.181 0.259 0.200", "H 0.677 2.733 -1.869", "H -2.971 3.575 -0.958", "H -1.546 2.960 -0.989", "H -2.670 1.694 0.398", "H -2.756 0.850 1.703", "H -0.299 2.060 -2.852", "H -0.181 0.798 -0.855"], "intermediate 1": ["F 2.012 0.449 1.279", "Si 1.453 -0.421 -0.074", "F 2.984 -0.790 -0.482", "O 0.778 0.920 -0.766", "Si 0.181 2.315 -0.149", "O -0.802 1.946 1.130", "Si -0.703 1.570 2.736", "O -0.614 -0.052 2.903", "Si 0.063 -1.471 2.431", "O 0.521 -1.412 0.857", "O -1.621 -1.608 -1.756", "O 1.941 -0.690 -3.837", "O 0.948 -1.444 -1.525", "O -2.797 0.070 0.046", "H -0.660 2.939 -1.186", "H 1.259 3.213 0.309", "H 0.489 2.220 3.316", "H -1.953 2.019 3.374", "H 1.225 -1.757 3.296", "H -0.967 -2.520 2.545", "H 1.887 0.275 -3.934", "H -1.938 -2.494 -1.521", "H -2.048 -0.996 -1.102", "H 2.887 -0.893 -3.913", "H 1.329 -1.159 -2.412", "H -0.061 -1.535 -1.631", "H -3.571 0.526 -0.318", "H -2.222 0.780 0.386"], "saddle 2": ["F 0.449 -0.128 0.376", "Si -1.166 0.111 -0.295", "F -2.674 0.283 -1.024", "O -1.801 -0.780 0.953", "Si -1.188 -1.372 2.352", "O -0.485 -0.183 3.244", "Si 0.661 0.987 3.266", "O 0.262 2.219 2.263", "Si 0.081 2.692 0.700", "O -1.006 1.750 -0.083", "O -0.579 -0.637 -1.698", "O -2.025 -1.075 -3.862", "O 3.028 -0.249 -0.442", "O 1.634 -1.366 -2.328", "H -0.197 -2.437 2.088", "H -2.324 -1.889 3.140", "H 0.696 1.535 4.635", "H 1.969 0.421 2.874", "H -0.464 4.063 0.721", "H 1.395 2.652 0.023", "H 0.561 -1.026 -1.989", "H -1.197 -0.765 -2.478", "H -2.688 -1.771 -3.721", "H -2.539 -0.306 -4.157", "H 2.193 -0.043 0.028", "H 3.410 0.612 -0.675", "H 2.290 -0.963 -1.666", "H 1.704 -2.333 -2.245"], "intermediate 2": ["F 1.230 -2.858 -1.472", "Si 0.531 -1.424 -0.913", "F -0.119 0.119 -0.338", "O -0.055 -2.163 0.455", "Si -1.008 -1.655 1.686", "O -2.440 -1.067 1.135", "Si -3.159 0.013 0.135", "O -2.869 -0.351 -1.436", "Si -1.734 -0.364 -2.626", "O -0.474 -1.334 -2.235", "O 0.543 2.738 -0.316", "O 2.689 1.474 0.327", "O 2.040 -0.670 -0.899", "O 2.384 0.975 2.839", "H -1.316 -2.836 2.516", "H -0.326 -0.614 2.486", "H -4.614 -0.106 0.346", "H -2.679 1.378 0.435", "H -1.278 1.019 -2.880", "H -2.372 -0.940 -3.825", "H 0.094 1.877 -0.460", "H 0.552 3.175 -1.182", "H 2.595 1.273 1.327", "H 1.920 2.102 0.080", "H 2.472 0.600 -0.168", "H 2.776 -1.236 -1.175", "H 3.068 0.385 3.195", "H 1.548 0.493 2.963"], "saddle 3": ["F 1.092 1.780 -1.415", "Si 0.821 1.416 0.160", "F 1.170 2.985 0.613", "O -0.753 1.488 0.665", "Si -2.241 1.259 0.009", "O -2.190 1.551 -1.602", "Si -1.692 1.092 -3.094", "O -0.673 -0.187 -2.973", "Si 0.510 -0.905 -2.098", "O 0.461 -0.361 -0.528", "O 2.651 -1.899 1.559", "O -1.082 -0.259 3.062", "O -0.031 -1.935 1.247", "O 1.984 0.803 1.135", "H -3.163 2.229 0.626", "H -2.675 -0.134 0.242", "H -0.999 2.231 -3.726", "H -2.862 0.660 -3.881", "H 1.821 -0.614 -2.705", "H 0.238 -2.354 -2.041", "H -0.610 -0.191 3.906", "H 3.148 -2.402 0.895", "H -0.880 0.568 2.589", "H 0.900 -2.122 1.526", "H 0.179 -1.117 0.297", "H -0.434 -1.400 1.987", "H 3.135 -2.026 2.391", "H 2.174 -0.158 1.156"], "the products' complex": ["F 1.099 -2.472 -2.980", "Si 1.054 -1.396 -1.800", "F 0.697 -0.017 -2.534", "O -0.143 -1.749 -0.799", "Si -1.739 -1.705 -0.391", "O -2.357 -0.242 -0.754", "Si -2.491 1.096 -1.691", "O -1.366 2.199 -1.265", "Si 0.000 2.648 -0.479", "O 0.518 1.479 0.547", "O 1.065 -1.538 2.709", "O 2.702 0.019 1.060", "O 2.506 -1.365 -1.141", "O -0.748 0.512 2.637", "H -1.834 -1.921 1.061", "H -2.441 -2.747 -1.165", "H -3.826 1.676 -1.453", "H -2.296 0.728 -3.108", "H 1.087 2.863 -1.453", "H -0.324 3.891 0.257", "H -0.195 -0.306 2.723", "H 0.795 -2.297 2.170", "H 2.012 0.710 0.883", "H 3.520 0.486 1.288", "H 2.668 -0.845 -0.293", "H 1.739 -1.070 2.166", "H -1.654 0.200 2.489", "H -0.048 1.162 1.315"], "saddle 4": ["F -0.703 3.078 0.630", "Si 0.342 1.965 0.062", "F 1.408 3.176 -0.431", "O 1.407 1.299 1.127", "Si 2.955 0.839 1.373", "O 3.000 -0.802 1.275", "Si 2.050 -2.115 1.037", "O 0.477 -1.638 0.890", "Si -0.651 -0.649 1.563", "O -0.893 0.679 0.588", "O -0.233 -1.292 -2.067", "O 0.149 1.385 -1.486", "O -2.937 -1.099 -2.232", "O -3.076 0.805 -0.454", "H 3.850 1.394 0.339", "H 3.358 1.242 2.734", "H 2.423 -2.774 -0.228", "H 2.187 -3.013 2.199", "H -0.223 -0.240 2.911", "H -1.943 -1.358 1.569", "H -0.061 -0.337 -1.893", "H 0.005 -1.728 -1.232", "H 0.655 1.864 -2.159", "H -3.206 1.655 -0.906", "H -3.360 -1.916 -1.926", "H -1.959 -1.273 -2.195", "H -3.091 0.086 -1.169", "H -1.930 0.768 0.082"], "intermediate 3": ["F -1.951 -1.571 0.174", "Si -1.473 -0.346 1.141", "F -2.761 -0.585 2.178", "O -0.326 -0.727 2.246", "Si 1.118 -1.488 2.388", "O 1.153 -2.804 1.413", "Si 1.087 -3.527 -0.052", "O 0.739 -2.420 -1.211", "Si 0.210 -0.927 -1.596", "O -0.103 -0.082 -0.181", "O 1.350 1.850 0.326", "O -1.846 2.458 -1.673", "O 0.669 3.495 -1.641", "O -1.879 1.226 0.815", "H 2.209 -0.569 2.004", "H 1.250 -1.945 3.782", "H 0.020 -4.546 -0.028", "H 2.404 -4.115 -0.361", "H -1.015 -1.019 -2.405", "H 1.283 -0.173 -2.269", "H 1.184 2.528 -0.393", "H 0.543 0.754 0.035", "H -1.988 1.781 -2.353", "H -1.868 1.973 -0.816", "H -0.267 3.175 -1.720", "H 0.602 4.432 -1.401", "H -2.632 1.560 1.328", "H 2.288 1.611 0.271"], "saddle 5": ["F -0.522 1.537 2.797", "Si 0.527 0.473 2.187", "F 1.299 0.203 3.618", "O 1.771 1.126 1.358", "Si 3.352 0.972 0.956", "O 3.438 0.050 -0.400", "Si 2.498 -0.656 -1.546", "O 1.044 0.096 -1.612", "Si 0.051 1.298 -1.120", "O -0.566 0.953 0.380", "O -1.012 -2.206 -0.214", "O -3.166 -1.056 -1.572", "O -3.106 0.572 0.617", "O 0.050 -1.053 1.946", "H 3.876 2.317 0.661", "H 4.106 0.299 2.031", "H 2.275 -2.071 -1.191", "H 3.176 -0.517 -2.849", "H -1.089 1.376 -2.054", "H 0.812 2.559 -1.057", "H -3.912 -1.639 -1.788", "H -1.771 -1.821 -0.706", "H -3.621 1.386 0.499", "H -2.945 -0.604 -2.403", "H -3.292 0.021 -0.181", "H -1.573 0.829 0.477", "H -0.389 -1.359 1.108", "H -1.311 -3.086 0.058"]}, "run_times": ["search by a learned potential (OrbMol-v2) plus a model of solvation (28 atoms): 587 s on 32 vCPUs (Intel Xeon).", "convergence of saddles, with the descents to their ends, by B3LYP-D4 in C-PCM water, in PySCF, 6 runs (28 atoms): 484 to 1,332 s each on 16 vCPUs (AMD EPYC, Intel Xeon).", "relaxation of the lowest candidates by B3LYP-D4 in C-PCM water, in PySCF, 6 runs (28 atoms): 109 to 617 s each on 16 vCPUs (AMD EPYC).", "vibrations by B3LYP-D4 in C-PCM water, in PySCF, 10 runs (28 atoms): 694 to 1,264 s each on 32 vCPUs (AMD EPYC, Intel Xeon).", "search by a learned potential (OrbMol-v2) plus a model of solvation, 3 runs (12 to 19 atoms): 50 to 424 s each on 16 vCPUs (AMD EPYC, Intel Xeon).", "relaxation of the lowest candidates by B3LYP-D4 in C-PCM water, in PySCF, 2 runs (16 to 19 atoms): 247 to 357 s each on 8 vCPUs (AMD EPYC).", "vibrations by B3LYP-D4 in C-PCM water, in PySCF, 2 runs (16 to 19 atoms): 256 to 418 s each on 16 vCPUs (AMD EPYC).", "relaxation of the lowest candidates by B3LYP-D4 in C-PCM water, in PySCF, 2 runs (3 to 12 atoms): 17 to 133 s each on 4 vCPUs (AMD EPYC).", "vibrations by B3LYP-D4 in C-PCM water, in PySCF, 2 runs (3 to 12 atoms): 7 to 235 s each on 4 vCPUs (AMD EPYC, Intel Xeon).", "search by a learned potential (OrbMol-v2) plus a model of solvation (3 atoms): 10 s on 4 vCPUs (AMD EPYC).", "def2-TZVPD single points in PySCF, in four functionals in SMD water, and in ωB97M-V also in C-PCM and a vacuum, 10 runs (28 atoms): 642 to 1,171 s each on 8 vCPUs (AMD EPYC, Intel Xeon).", "def2-TZVPD single points in PySCF, in four functionals in SMD water, and in ωB97M-V also in C-PCM and a vacuum, 4 runs (3 to 19 atoms): 18 to 591 s each on 4 vCPUs (AMD EPYC, Intel Xeon)."]}